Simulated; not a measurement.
{"formula": "(NH4)2SnF6", "space_group": "P-3m1", "property": "relaxed structure and formation energy", "method": {"name": "r²SCAN+rVV10", "program": "dft", "known_error": "On molecular and organic crystals with hydrogen in our tests, none with a Hubbard U, it put 14 formation energies 0.1 eV per atom below their measured enthalpies, and made volumes 5% too small, on average. Its competing phases and elements may have used any of our builds. Put on one zero, their energies agreed within 0.13 meV per atom in nine of ten, but about one magnetic run in fifty ended in another state."}, "notes": ["The values with spin–orbit coupling rest on a further run, with no atom moved. All the others leave it out.", "The hull is built from a list of measured and predicted phases of these elements, in the same method. Most of those were relaxed by a learned potential and then loosely by DFT, which in a few left the potential's cell as it was.", "The formation energy leaves out zero-point energy, which matters with so much hydrogen, and in our tests those of compounds rich in N–H bonds lay 0.06 to 0.19 eV per atom below their measured enthalpies.", "The cohesive energy is relative to free atoms, and not to free molecules.", "A label such as H1 counts that element's sites, in the structure's order.", "Our list of phases has no other structure of this formula, so none was compared.", "In a crystal of molecules, the gap in r²SCAN+rVV10 was typically 35 to 45% narrower than by G₀W₀ in our tests."], "caution": "Some of these results are doubtful; see the notes after them.", "values": {"formation_energy_eV_per_atom": -1.547, "energy_above_hull_meV_per_atom": 0, "cohesive_energy_eV_per_atom": 3.73, "band_gap_eV": 6.32, "gap_is_direct": true, "least_direct_gap_eV": 6.32, "density_g_per_cm3": 3.09, "volume_Å3_per_atom": 8.49, "magnetic_order": "none", "formation_energy_with_spin_orbit_eV_per_atom": -1.545, "band_gap_with_spin_orbit_eV": 6.32, "least_direct_gap_with_spin_orbit_eV": 6.32, "dimensions_of_bonding": 0, "is_polar": false, "nearest_neighbours_Å": {"N–H": 1.02, "Sn–F": 1.97}, "neighbours": {"N": "4 H at 1.02 Å", "H1": "1 N at 1.02 Å, facing 3 F at 2.35 Å (N–H···F 130°)", "H2": "1 N at 1.02 Å, facing 1 F at 1.98 Å (N–H···F 137°)", "Sn": "6 F at 1.97 Å [SnF₆ octahedron]", "F": "1 Sn at 1.97 Å"}, "lowest_mixture_of_other_formulas": [{"formula": "NH4HF2", "space_group": "Pmna", "share_of_atoms": 0.471, "formation_energy_eV_per_atom": -1.183, "structure_is_from": "the Materials Project"}, {"formula": "Sn(NH3)2F4", "space_group": "P2_1/c", "share_of_atoms": 0.382, "formation_energy_eV_per_atom": -1.408, "structure_is_from": "the Materials Project"}, {"formula": "SnF4", "space_group": "I4/mmm", "share_of_atoms": 0.147, "formation_energy_eV_per_atom": -2.673, "structure_is_from": "the Materials Project"}], "energy_above_that_mixture_meV_per_atom": -58}, "structure": {"cell": {"a": 5.974, "c": 4.67}, "sites": [["N", "2d", "1/3", "2/3", 0.3037], ["H", "2d", "1/3", "2/3", 0.0847], ["H", "6i", 0.2409, 0.7591, 0.3816], ["Sn", "1a", 0, 0, 0], ["F", "6i", 0.1579, 0.8421, 0.7634]], "relaxed_in": "r²SCAN+rVV10", "before_relaxation": {"source": "a calculated one from the Materials Project", "space_group": "P-3m1", "cell": {"a": 6.286, "c": 4.841}, "sites": [["N", "2d", "1/3", "2/3", 0.3651], ["H", "2d", "1/3", "2/3", 0.1532], ["H", "6i", 0.2447, 0.7553, 0.4425], ["Sn", "1a", 0, 0, 0], ["F", "6i", 0.1525, 0.8475, 0.7673]]}}, "notes_on_the_results": {"notes": ["DFT reaches this structure both by itself and after a learned potential has taken the relaxation's first steps. No distortion of lower symmetry was looked for, except any that an order of spins or orbitals brings, so the crystal may be unstable against one.", "In a separate calculation of its elastic constants at 0 K, a strain lowered the structure's energy, so it came out mechanically unstable. These values are for it undistorted.", "The strongest bonds, judged by their lengths, form separate SnF₆ and NH₄ groups, and the shortest contact between those is H–F at 1.98 Å. Between atoms other than H it is N–F at 2.81 Å.", "The formation energy is relative to N₂ molecules, H₂ molecules, grey Sn and F₂ molecules.", "The relaxed crystal is itself among the listed phases, one from the Materials Project, and the Materials Project or the COD lists a sample in its space group.", "No moments survive from a start with parallel spins.", "The band gap is direct, at Γ."]}, "run_times": {"relaxation_and_ground_state": ["r²SCAN+rVV10 single point, 3 runs (17 atoms): from 5 s (60 k-points) to 9 s (80 k-points, spin-polarised) on 4 vCPUs (AMD EPYC), summing to 22 s.", "r²SCAN+rVV10 relaxation, 2 runs (17 atoms): 6 s (384 k-points, 2 steps) and 9 s (80 k-points, 8 steps) on 16 vCPUs (AMD EPYC).", "r²SCAN+rVV10 relaxation, 2 runs (17 atoms): 9 s (60 k-points, 5 steps) and 13 s (48 k-points, 8 steps) on 4 vCPUs (AMD EPYC).", "r²SCAN+rVV10 single point with band energies (17 atoms, 80 k-points, bands at 68 k-points): 5 s on 16 vCPUs (AMD EPYC).", "r²SCAN+rVV10 single point with band energies (17 atoms, 80 k-points, bands at 3 k-points): 6 s on 4 vCPUs (AMD EPYC).", "r²SCAN+rVV10+SOC single point with band energies (17 atoms, 60 k-points, bands at 10 k-points): 5 s on 16 vCPUs (AMD EPYC).", "Together these used 10 vCPU-minutes."]}}